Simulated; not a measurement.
{"formula": "Cu2ZnSnSe4", "space_group": "I-42m", "property": "a calculation that gave no result", "of": "the paramagnet's gap, local moment and mass enhancement, from its frontier d bands alone", "method": {"name": "DMFT on the frontier bands, starting from the crystal as relaxed in r²SCAN", "program": "Quantum ESPRESSO 7.5", "settings": {"bands": "r2scan", "kelvin": 600}, "in_general": "Dynamical mean-field theory, by quantum Monte Carlo without magnetic order, on only the r²SCAN d bands at the Fermi level, which must stand apart. U and J come from the constrained RPA, raised by 15% (PBEsol's by 30%) where only some d orbitals count. Only density–density terms are kept. Correlations between atoms, spin–orbit coupling and other bands, which may narrow a gap, are left out. Quantum ESPRESSO gives the bands, our DFT code U and J, w2dynamics the impurity's solution, and TRIQS the lattice sums. Our own scripts choose the bands, run the loop, fit the self-energy, and derive gaps, masses and γ."}, "notes": ["Its times may leave out other runs that it had begun."], "structure": {"cell": {"a": 5.689, "c": 11.422}, "sites": [["Cu", "4d", 0, 0.5, 0.25], ["Zn", "2a", 0, 0, 0], ["Sn", "2b", 0, 0, 0.5], ["Se", "8i", 0.2411, 0.2411, 0.1342]], "relaxed_in": "r²SCAN", "starting_structure": "a calculated one from the Materials Project"}, "notes_on_the_results": {"notes": ["In r²SCAN without spin, each d shell that this method considers has few states near the Fermi level on one side of it, so none counts as open."], "on_the_method": {"caveats": ["This is the stannite ordering. Neutron studies find the kesterite ordering, with Cu and Zn partly mixed."]}}, "run_times": {"this_calculation": ["Quantum ESPRESSO, r²SCAN ground state and orbital-projected bands (8 atoms): 4.1 min on 16 vCPUs (AMD EPYC)."]}}